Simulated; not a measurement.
{"formula": "FeRhGe", "space_group": "P4/nmm", "property": "plasma frequency and Fermi velocity", "method": {"name": "r²SCAN", "program": "The DFT code and BoltzTraP2 26.3.1", "known_error": "In our tests on 28 metals, its plasma frequencies missed the measured ones by 13% in the median and were mostly too high, most of all in the magnets Fe and FeSn, at 1.7 and 2.6 times the measured."}, "notes": ["BoltzTraP2 interpolated the bands from 14763 irreducible k-points. The sums over the Fermi surface are at 300 K, without spin–orbit coupling. The plasma frequency is Drude's, unscreened. All electrons are taken to have one mean free path λ, which isn't calculated. Correlations that make electrons heavier are left out.", "These are the figures of the magnetic order that is given, and can change much with that order.", "The remaining notes are on the crystal's structure and ground state.", "r²SCAN puts the magnetic metals Cr, Fe and Co too low in energy beside many of their compounds, so one that has been made can seem unstable, most of all where that element is among its competing phases.", "r²SCAN can give a metal moments that are too large, or that the real one lacks, and can choose the wrong order."], "structure": {"origin_choice": 2, "cell": {"a": 3.557, "c": 6.442}, "sites": [["Fe", "2a", 0.75, 0.25, 0], ["Rh", "2c", 0.25, 0.25, 0.3465], ["Ge", "2c", 0.25, 0.25, 0.7214]], "relaxed_in": "r²SCAN", "starting_structure": "a calculated one from the Alexandria database"}, "values": {"plasma_frequency_eV": 2.08, "rms_fermi_velocity_1e5_m_per_s": 2.91, "resistivity_times_mean_free_path_1e-16_ohm_m2": 37.2, "lowest_plasma_frequency_eV": 1.4, "highest_plasma_frequency_eV": 2.34, "resistivity_times_mean_free_path_along_best_axis_1e-16_ohm_m2": 28.4, "resistivity_times_mean_free_path_along_worst_axis_1e-16_ohm_m2": 96.2}, "ground_state": {"method": "r²SCAN", "program": "dft", "energy_above_hull_meV_per_atom": 36, "magnetic_order": "antiferromagnetic"}, "notes_on_the_results": {"notes": ["The plasma frequency is 2.34 eV in the ab plane and 1.40 along c, with a root mean square of 2.08. On their own k-mesh, these sums have 0.26 states per eV and atom at the Fermi level.", "The resistivity times λ is 28.4 × 10⁻¹⁶ Ω m² in the ab plane and 96.2 along c, with a harmonic mean of 37.2."]}, "run_times": {"this_property": ["r²SCAN single point with band energies, 54 runs (12 atoms, 576 k-points, spin-polarised): from 13 s (bands at 60 k-points) to 48 s (bands at 320 k-points) on 16 vCPUs, summing to 32 min.", "BoltzTraP2, band interpolation and Boltzmann transport, 5 runs (12 atoms, 14 bands): from 4 s (140 irreducible k-points) to 43 s (1,995 irreducible k-points) on 4 vCPUs (AMD EPYC), summing to 66 s.", "BoltzTraP2, band interpolation and Boltzmann transport, 2 runs (12 atoms, 14 bands): 4.5 min (5,481 irreducible k-points) and 21 min (14,763 irreducible k-points) on 32 vCPUs (Intel Xeon).", "Together these used 22 vCPU-hours."]}}